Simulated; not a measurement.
{"formula": "Ba3O2S", "space_group": "P-3m1", "property": "surface energy and band edges", "of": {"face": "(1 0 -1 2)", "termination": "Ba, with O at 0.09 Å beneath it as cut"}, "method": {"name": "r²SCAN on a slab, with HSE06 for the band edges that are marked so", "program": "dft", "known_error": "In our tests on ten faces, ionisation energies were on average 0.4 eV off in HSE06 and 0.8 in r²SCAN, and up to 1.1 and 1.7 too low (MgO), and seven faces' affinities 0.3 and 0.4 eV off on average, and up to 0.9 and 1.2; the surface energy is untested."}, "notes": ["The band edges are the crystal's own, and leave out the face's states in the gap.", "The cut breaks 7.9 Ba–O (2.82 Å) and 3.9 Ba–S (3.11 Å) bonds per nm², for the two new faces together.", "The slab is bare and stoichiometric. A learned potential (PET-OMat) chose its cut and starting positions, from which r²SCAN relaxed it, with its middle held. A reconstruction may have been missed.", "The remaining notes are on the crystal's structure and ground state.", "The gap in r²SCAN is typically 20 to 30% too narrow, by our tests."], "values": {"surface_energy_J_per_m2": 0.33, "ionisation_energy_eV": 3.86, "electron_affinity_eV": 1.55, "ionisation_energy_hse06_eV": 4.24, "electron_affinity_hse06_eV": 1.27, "gap_at_face_eV": 1.96, "filled_surface_states_above_valence_top_eV": 0.35, "tensile_surface_stress_averaged_over_directions_N_per_m": 1.1, "outer_atoms_move_out_from_slab_middle_A": {"Ba": -0.01}}, "structure": {"cell": {"a": 4.107, "c": 10.147}, "sites": [["Ba", "1a", 0, 0, 0], ["Ba", "2d", "1/3", "2/3", 0.3024], ["O", "2d", "1/3", "2/3", 0.8487], ["S", "1b", 0, 0, 0.5]], "relaxed_in": "r²SCAN", "starting_structure": "a calculated one from the Open Quantum Materials Database", "slab": {"atoms": 42, "thickness_A": 20.4, "surface_cell": {"a": 4.11, "b": 12.39, "gamma": 90.0}}}, "ground_state": {"method": "r²SCAN", "program": "dft", "energy_above_hull_meV_per_atom": 76, "magnetic_order": "none"}, "run_times": {"this_property": ["The learned potential PET-OMat, first guess at the structure, which DFT may not use (6 atoms): 9 s on 4 vCPUs (AMD EPYC).", "The learned potential PET-OMat, screening and relaxations of candidate slabs, 3 runs (at most 128 atoms): from 57 s (1 face) to 3.5 min (13 faces) on 16 vCPUs (AMD EPYC), summing to 5.9 min.", "r²SCAN relaxation in a fixed cell, 10 runs (cell with vacuum): from 14 s (24 atoms, 8 k-points, 7 steps) to 1.7 min (84 atoms, 4 k-points, 8 steps) on 16 vCPUs, summing to 6.9 min.", "r²SCAN single point, 7 runs: from 6 s (6 atoms, 90 k-points) to 28 s (30 atoms, 10 k-points, cell with vacuum) on 4 vCPUs, summing to 1.7 min.", "r²SCAN single point, 10 runs (cell with vacuum): from 12 s (60 atoms, 4 k-points) to 1.7 min (84 atoms, 6 k-points) on 16 vCPUs, summing to 5.7 min.", "r²SCAN single point with band energies, 5 runs (cell with vacuum): from 36 s (36 atoms, 10 k-points, bands at 21 k-points) to 4.2 min (84 atoms, 6 k-points, bands at 17 k-points) on 16 vCPUs (Intel Xeon), summing to 11 min.", "r²SCAN single point with band energies, 2 runs (6 atoms, bands at 1 k-point): 5 s (72 k-points) and 5 s (50 k-points) on 4 vCPUs (AMD EPYC).", "HSE06 single point, 4 runs: from 9 s (6 atoms, 72 k-points) to 3.4 min (60 atoms, 4 k-points, cell with vacuum) on 16 vCPUs, summing to 5.6 min.", "Together these used 9.5 vCPU-hours.", "These runs were for 5 cuts of its faces together."]}}